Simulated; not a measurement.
{"title": "The residual resistivity of amorphous Ru50Nb50", "composition, at.%": {"Ru": 50.0, "Nb": 50.0}, "series": ["The residual resistivity of amorphous Nb–Ru"], "method": "The Kubo–Greenwood formula, summed by our own script on the levels and velocities of plane-wave PAW DFT in VASP 6.6.1, in r²SCAN, PBEsol and LDA, all on structures that PBEsol relaxed at 400 eV on 2×2×2 k-points. Each method has one self-consistent run on each cell, on 8 other inequivalent k-points, at 400 eV, with a Gaussian smearing of 0.1 eV and the PBE PAW datasets Nb_pv and Ru. The runs have no spin, and no moments were tried. A periodic cell conducts perfectly by itself, so each one's conductivity, as a mean over directions, was summed with an added scattering rate η of 0.1 to 0.5 eV (a Lorentzian's half width), and fitted to 1/(ρ + aη) + cη. The result is the cells' mean ρ, and the extrapolation is our own. The atoms are at rest, so it leaves out phonons, as well as grain boundaries, surfaces, spin–orbit coupling and localisation beyond the cell.", "structures found by": "Three glasses of 140 atoms in a cube were quenched on the learned potential PET-MAD-XS, which has no spin, with every mass set to 40 u. Each random packing was held at 4200 K for 4 ps, cooled to 1260 K at a fixed volume, in 20 ps, and then further at zero pressure. The learned potential PET-MAD relaxed its atoms, and PBEsol then relaxed those and its volume. That is a far faster quench than any real one, and a deposited film may be less dense, differently ordered, partly crystalline or of several phases.", "our tests": "We haven't tested the size of the glass's cell, or the speed of its quench.", "lab check": "This method missed its lab check on glasses. r²SCAN (or PBEsol, for one with moments) was off by a factor of 1.5 on average, where our limit for passing is 1.35, against the measured resistivities of 14 amorphous alloys of transition metals with Si, Al or N. It was too low for 12 of them, and sevenfold too low for the richest in Si. It also put two of Ti with Si in the wrong order, among three pairs that differ only in composition. All were of two elements, only one had N, and none had Cu, Ru, Rh, Ir, B, C, O or two transition metals.", "results": {"r²SCAN": {"the residual resistivity, in µΩ·cm": 123, "the same from each cell alone, µΩ·cm": [125, 120, 124], "the same from η of 0.2 to 0.6 eV, µΩ·cm": 123, "states at the Fermi level, per eV and atom": 0.83}, "PBEsol": {"the residual resistivity, in µΩ·cm": 117, "the same from each cell alone, µΩ·cm": [119, 114, 117], "the same from η of 0.2 to 0.6 eV, µΩ·cm": 116, "states at the Fermi level, per eV and atom": 0.91}, "LDA": {"the residual resistivity, in µΩ·cm": 115, "the same from each cell alone, µΩ·cm": [117, 112, 115], "the same from η of 0.2 to 0.6 eV, µΩ·cm": 114, "states at the Fermi level, per eV and atom": 0.91}}, "the methods' range, as % of their mean": 7, "each element's rough share of the states at the Fermi level within the atoms' spheres, in r²SCAN, %": {"Ru": 55, "Nb": 46}, "the relaxed cells, in PBEsol": {"density, g/cm³": 10.1, "shortest and typical distance from an atom of the first element to the nearest of the second, Å": {"Nb–Nb": [2.58, 2.85], "Nb–Ru": [2.38, 2.56], "Ru–Ru": [2.43, 2.63]}}, "the first cell": {"vectors, Å": [[13.105, 0.0, 0.0], [0.0, 13.105, 0.0], [0.0, 0.0, 13.105]], "atoms, Å": [["Nb", 6.92, 2.33, 3.69], ["Nb", 11.26, 1.06, 12.79], ["Nb", 1.37, 7.29, 7.77], ["Nb", 4.6, 11.45, 2.12], ["Nb", 6.02, 2.66, 12.28], ["Nb", 7.74, 11.38, 2.32], ["Nb", 3.76, 12.05, 5.03], ["Nb", 2.18, 10.47, 0.71], ["Nb", 0.63, 2.45, 10.65], ["Nb", 6.87, 7.91, 5.52], ["Nb", 4.71, 3.3, 1.5], ["Nb", 2.52, 5.33, 10.57], ["Nb", 4.69, 1.82, 8.04], ["Nb", 11.57, 9.21, 4.29], ["Nb", 7.68, 7.32, 9.67], ["Nb", 0.14, 11.54, 4.64], ["Nb", 0.77, 12.15, 8.95], ["Nb", 9.42, 2.77, 5.23], ["Nb", 11.2, 2.27, 2.8], ["Nb", 12.64, 5.55, 6.39], ["Nb", 5.72, 6.68, 0.82], ["Nb", 8.6, 1.99, 0.8], ["Nb", 3.3, 6.2, 2.95], ["Nb", 7.42, 2.47, 7.09], ["Nb", 10.96, 5.36, 2.07], ["Nb", 12.17, 10.13, 10.83], ["Nb", 10.69, 9.81, 0.49], ["Nb", 8.39, 12.53, 8.53], ["Nb", 6.39, 5.19, 7.43], ["Nb", 7.23, 10.92, 5.63], ["Nb", 10.43, 11.34, 6.38], ["Nb", 8.61, 3.1, 11.32], ["Nb", 1.0, 7.8, 11.25], ["Nb", 2.82, 7.28, 0.15], ["Nb", 5.68, 12.25, 8.93], ["Nb", 8.84, 8.84, 3.13], ["Nb", 2.08, 10.42, 6.81], ["Nb", 10.42, 6.11, 9.06], ["Nb", 1.51, 1.77, 7.73], ["Nb", 9.84, 6.47, 4.75], ["Nb", 5.99, 4.87, 3.37], ["Nb", 0.06, 3.12, 0.64], ["Nb", 4.12, 1.22, 3.35], ["Nb", 10.99, 12.2, 2.39], ["Nb", 12.05, 2.42, 6.28], ["Nb", 1.08, 1.18, 4.36], ["Nb", 4.92, 10.22, 7.06], ["Nb", 4.82, 7.08, 10.71], ["Nb", 9.94, 11.6, 11.25], ["Nb", 7.6, 4.56, 0.75], ["Nb", 11.52, 7.04, 12.08], ["Nb", 9.83, 9.4, 8.69], ["Nb", 6.32, 0.7, 1.32], ["Nb", 3.37, 4.15, 6.7], ["Nb", 2.96, 2.71, 12.36], ["Nb", 4.21, 11.96, 11.64], ["Nb", 9.8, 2.83, 8.53], ["Nb", 0.7, 4.41, 3.26], ["Nb", 4.89, 9.4, 12.83], ["Nb", 0.35, 6.31, 1.1], ["Nb", 11.4, 3.91, 11.07], ["Nb", 8.88, 7.34, 0.41], ["Nb", 3.58, 8.28, 5.36], ["Nb", 1.21, 8.23, 2.85], ["Nb", 5.5, 4.08, 9.96], ["Nb", 8.33, 0.22, 5.52], ["Nb", 7.47, 0.12, 11.47], ["Nb", 12.51, 9.86, 7.43], ["Nb", 1.33, 0.28, 12.92], ["Nb", 7.52, 10.43, 10.53], ["Ru", 5.72, 7.64, 7.79], ["Ru", 5.72, 0.1, 6.47], ["Ru", 8.57, 7.0, 7.26], ["Ru", 8.36, 10.03, 13.01], ["Ru", 6.6, 9.11, 1.67], ["Ru", 12.93, 0.66, 1.92], ["Ru", 12.05, 8.05, 9.42], ["Ru", 1.94, 6.04, 5.1], ["Ru", 11.05, 12.0, 8.86], ["Ru", 3.13, 9.16, 11.09], ["Ru", 4.41, 5.04, 12.47], ["Ru", 8.88, 3.94, 2.96], ["Ru", 4.82, 5.9, 5.5], ["Ru", 6.89, 8.13, 12.02], ["Ru", 3.91, 0.53, 0.54], ["Ru", 0.67, 4.91, 12.15], ["Ru", 11.23, 0.39, 4.61], ["Ru", 6.89, 5.47, 11.56], ["Ru", 12.42, 11.65, 0.11], ["Ru", 6.31, 11.6, 0.04], ["Ru", 5.42, 3.12, 5.57], ["Ru", 5.6, 7.42, 3.39], ["Ru", 9.43, 11.27, 4.11], ["Ru", 12.52, 6.73, 4.02], ["Ru", 7.43, 9.71, 7.89], ["Ru", 11.28, 7.6, 6.77], ["Ru", 12.77, 12.88, 6.77], ["Ru", 3.4, 8.53, 8.46], ["Ru", 12.59, 13.02, 10.95], ["Ru", 5.41, 9.51, 9.78], ["Ru", 3.11, 12.77, 7.53], ["Ru", 0.02, 10.51, 2.37], ["Ru", 12.17, 1.39, 8.88], ["Ru", 8.94, 0.78, 3.03], ["Ru", 3.94, 5.88, 8.48], ["Ru", 2.44, 10.2, 3.84], ["Ru", 3.36, 3.77, 3.8], ["Ru", 8.11, 4.65, 9.22], ["Ru", 13.04, 5.76, 9.88], ["Ru", 5.39, 9.92, 4.12], ["Ru", 4.82, 1.19, 10.68], ["Ru", 7.69, 4.98, 5.27], ["Ru", 1.17, 9.6, 9.22], ["Ru", 2.1, 2.07, 1.95], ["Ru", 2.45, 4.61, 1.15], ["Ru", 12.07, 3.93, 8.49], ["Ru", 6.17, 12.78, 3.81], ["Ru", 7.2, 1.8, 9.56], ["Ru", 9.96, 4.79, 6.84], ["Ru", 2.32, 0.51, 10.41], ["Ru", 3.34, 11.07, 9.36], ["Ru", 1.11, 3.42, 5.57], ["Ru", 1.36, 4.61, 8.1], ["Ru", 9.18, 12.61, 0.47], ["Ru", 10.22, 0.73, 7.16], ["Ru", 0.12, 8.97, 0.17], ["Ru", 0.74, 8.52, 5.51], ["Ru", 10.47, 3.61, 0.36], ["Ru", 9.32, 9.03, 5.71], ["Ru", 2.17, 12.49, 2.5], ["Ru", 3.88, 8.75, 2.11], ["Ru", 9.52, 5.63, 11.57], ["Ru", 1.46, 11.12, 11.42], ["Ru", 9.63, 8.56, 11.12], ["Ru", 3.27, 1.61, 5.77], ["Ru", 7.99, 6.51, 2.78], ["Ru", 11.45, 4.24, 4.42], ["Ru", 11.25, 7.86, 1.9], ["Ru", 9.98, 0.97, 10.36], ["Ru", 3.06, 3.05, 9.52]]}, "run_times": ["melting and quenching, on the learned potential PET-MAD-XS, 3 runs (140 atoms): 721 to 1,047 s each on 4 vCPUs (AMD EPYC, Intel Xeon).", "relaxations with the learned potential PET-MAD, and not DFT, 3 runs (140 atoms): 36 to 37 s each on 4 vCPUs (Intel Xeon).", "PBEsol relaxation, in VASP, 7 runs (140 atoms): 724 to 4,989 s each on 32 vCPUs (AMD EPYC, Intel Xeon).", "r²SCAN single point with optical matrix elements, in VASP, 3 runs (140 atoms): 1,753 to 2,759 s each on 32 vCPUs (AMD EPYC, Intel Xeon).", "PBEsol single point with optical matrix elements, in VASP, 3 runs (140 atoms): 1,301 to 2,750 s each on 32 vCPUs (AMD EPYC).", "LDA single point with optical matrix elements, in VASP, 3 runs (140 atoms): 1,150 to 1,843 s each on 32 vCPUs (AMD EPYC)."]}